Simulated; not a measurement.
{"formula": "Ni4CoO8", "space_group": "C2/m", "property": "plasma frequency and Fermi velocity", "method": {"name": "r²SCAN+U (U = 2.4 eV on Ni and 2.3 eV on Co)", "program": "The DFT code and BoltzTraP2 26.3.1", "known_error": "In our tests on 28 metals, its plasma frequencies missed the measured ones by 13% in the median and were mostly too high, most of all in the magnets Fe and FeSn, at 1.7 and 2.6 times the measured."}, "notes": ["BoltzTraP2 interpolated the bands from 1233 irreducible k-points. The sums over the Fermi surface are at 300 K, without spin–orbit coupling. The plasma frequency is Drude's, unscreened. All electrons are taken to have one mean free path λ, which isn't calculated. Correlations that make electrons heavier are left out.", "These figures depend on the U, and this method can leave a real Mott insulator metallic.", "These are the figures of the magnetic order that is given, and can change much with that order.", "The remaining notes are on the crystal's structure and ground state.", "r²SCAN+U can choose the wrong magnetic order, or give one to a crystal that really has none."], "caution": "The crystal's structure or ground state is in some doubt; see the notes after the results.", "values": {"plasma_frequency_eV": 2.36, "rms_fermi_velocity_1e5_m_per_s": 4.23, "resistivity_times_mean_free_path_1e-16_ohm_m2": 38.9, "lowest_plasma_frequency_eV": 2.17, "highest_plasma_frequency_eV": 2.46, "resistivity_times_mean_free_path_along_best_axis_1e-16_ohm_m2": 36.9, "resistivity_times_mean_free_path_along_worst_axis_1e-16_ohm_m2": 42.7, "spin_polarisation_of_current_percent": 100}, "structure": {"cell": {"a": 9.774, "b": 5.6, "c": 5.719, "beta": 124.12}, "sites": [["Ni", "2a", 0, 0, 0], ["Ni", "2d", 0, 0.5, 0.5], ["Ni", "4e", 0.25, 0.25, 0], ["Co", "2b", 0, 0.5, 0], ["O", "4i", 0.2489, 0, 0.2135], ["O", "4i", 0.2655, 0, 0.7981], ["O", "8j", 0.0208, 0.2637, 0.7876]], "relaxed_in": "r²SCAN+U (U = 2.4 eV on Ni and 2.3 eV on Co)", "starting_structure": "a calculated one from the Materials Project"}, "ground_state": {"method": "r²SCAN+U", "program": "dft", "energy_above_hull_meV_per_atom": 75, "magnetic_order": "ferromagnetic"}, "notes_on_the_results": {"notes": ["The plasma frequency is 2.46 eV along b, 2.43 at 7° from a and 2.17 at 7° from the normal to the ab plane, with a root mean square of 2.36.", "The resistivity times λ is 36.9 × 10⁻¹⁶ Ω m² along b, 37.6 at 11° from a and 42.7 at 11° from the normal to the ab plane, with a harmonic mean of 38.9.", "The mean plasma frequency is 2.36 eV for the majority spin and 0.00 eV for the minority spin, which add in squares. In these sums the two spins have 0.12 and 0.00 states per eV and atom. With one relaxation time, the current's spin polarisation is 100%, in favour of the majority spin.", "The remaining notes are on the crystal's structure and ground state.", "The crystal comes out as a metal with its U, which suits insulators: a U favours moments, and an order of charges or orbitals that would open a gap can be missed."]}, "run_times": {"this_property": ["r²SCAN+U single point with band energies, 7 runs (13 atoms, 700 k-points, spin-polarised): from 35 s (bands at 411 k-points) to 50 s (bands at 320 k-points) on 16 vCPUs (AMD EPYC), summing to 4.6 min.", "BoltzTraP2, band interpolation and Boltzmann transport, 3 runs (13 atoms): from 4 s (4 bands, 164 irreducible k-points) to 8 s (5 bands, 1,233 irreducible k-points) on 4 vCPUs (AMD EPYC), summing to 16 s.", "Together these used 75 vCPU-minutes."]}}